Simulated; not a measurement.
{"formula": "HoCuS2", "space_group": "Pnma", "property": "surface energy and band edges", "of": {"face": "(0 0 1)", "termination": "Cu, with half a plane of S at 0.83 Å and 2 Ho at 2.35 Å beneath it as cut"}, "method": {"name": "r²SCAN on a slab, with HSE06 for the band edges that are marked so", "program": "our DFT code", "known_error": "In our tests on ten faces, ionisation energies were on average 0.4 eV off in HSE06 and 0.8 in r²SCAN, and up to 1.1 and 1.7 too low (MgO), and seven faces' affinities 0.3 and 0.4 eV off on average, and up to 0.9 and 1.2; the surface energy is untested."}, "notes": ["The cut isn't flat, but goes round some atoms.", "The band edges leave out the 4f levels of Ho, which may really lie in the gap and set the ionisation energy or the affinity.", "The slab is bare and stoichiometric. A learned potential (PET-OMat) chose its cut and starting positions, from which r²SCAN relaxed it, with its middle held. A reconstruction may have been missed.", "The remaining notes are on the crystal's structure and ground state.", "Ho is calculated as trivalent, with its 4f electrons held in the core, so their moment and levels are left out. Its PAW file is pslibrary's, regenerated with an added f projector that was set by agreement with VASP.", "r²SCAN puts Cu's and Ag's filled d levels too high, so such a compound's gap is typically 0.6 to 1.1 eV too narrow, and can close."], "values": {"surface_energy_J_per_m2": 0.56, "ionisation_energy_eV": 5.5, "electron_affinity_eV": 3.62, "ionisation_energy_hse06_eV": 6.08, "electron_affinity_hse06_eV": 3.46, "gap_at_face_eV": 1.88, "tensile_surface_stress_averaged_over_directions_N_per_m": 0.3, "outer_atoms_move_out_from_slab_middle_A": {"Cu": -0.36}}, "structure": {"cell": {"a": 13.345, "b": 3.925, "c": 6.225}, "sites": [["Ho", "4c", 0.1342, 0.25, 0.0009], ["Cu", "4c", 0.4562, 0.25, 0.1225], ["S", "4c", 0.2965, 0.25, 0.258], ["S", "4c", 0.4606, 0.25, 0.7452]], "relaxed_in": "r²SCAN", "starting_structure": "a measured one from the Crystallography Open Database", "slab": {"atoms": 48, "thickness_A": 18.7, "surface_cell": {"a": 3.92, "b": 13.34, "gamma": 90.0}}}, "ground_state": {"method": "r²SCAN", "program": "our DFT code", "energy_above_hull_meV_per_atom": 0, "magnetic_order_without_4f_moments": "none"}, "notes_on_the_results": {"notes": ["The cut breaks 7.6 Cu–S (2.35 Å) and 3.8 Ho–S (2.69 Å) bonds per nm², besides 7.6 Cu–Cu (2.75 Å) contacts, for the two new faces together."]}, "run_times": {"this_property": ["The learned potential PET-OMat, first guess at the structure, which DFT may not use (16 atoms): 15 s on 4 vCPUs (Intel Xeon).", "The learned potential PET-OMat, screening and relaxations of candidate slabs, 3 runs (at most 128 atoms): from 32 s (1 face) to 6.9 min (13 faces) on 16 vCPUs, summing to 8.4 min.", "Our DFT code, r²SCAN relaxation in a fixed cell, 7 runs (cell with vacuum): from 9 s (16 atoms, 15 k-points, 5 steps) to 89 s (32 atoms, 10 k-points, 6 steps) on 16 vCPUs, summing to 4.1 min.", "Our DFT code, r²SCAN relaxation in a fixed cell (16 atoms, 15 k-points, cell with vacuum, 4 steps): 30 s on 4 vCPUs (AMD EPYC).", "Our DFT code, r²SCAN single point, 11 runs: from 15 s (16 atoms, 8 k-points, cell with vacuum) to 93 s (32 atoms, 24 k-points, cell with vacuum) on 4 vCPUs, summing to 6.9 min.", "Our DFT code, r²SCAN single point, 4 runs (cell with vacuum): from 18 s (32 atoms, 24 k-points) to 30 s (48 atoms, 12 k-points) on 16 vCPUs (AMD EPYC), summing to 96 s.", "Our DFT code, r²SCAN single point with band energies, 4 runs (cell with vacuum): from 30 s (32 atoms, 24 k-points, bands at 26 k-points) to 1.8 min (48 atoms, 12 k-points, bands at 21 k-points) on 16 vCPUs, summing to 4.2 min.", "Our DFT code, r²SCAN single point with band energies, 2 runs (16 atoms, bands at 1 k-point): 13 s (30 k-points) and 13 s (24 k-points) on 4 vCPUs (AMD EPYC).", "Our DFT code, HSE06 single point with band energies (16 atoms, 30 k-points, bands at 4 k-points): 2.2 min on 16 vCPUs (AMD EPYC).", "Our DFT code, HSE06 single point, 4 runs (cell with vacuum): from 1.9 min (16 atoms, 8 k-points) to 9.4 min (32 atoms, 4 k-points) on 16 vCPUs, summing to 22 min.", "Together these used 12 vCPU-hours.", "These runs were for 4 cuts of its faces together."]}}